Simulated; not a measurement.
{"formula": "K3Hg2PaSe6", "space_group": "C2/m", "property": "relaxed structure and formation energy", "method": {"name": "r²SCAN+rVV10", "program": "dft", "known_error": "On compounds of Pa to Cm in our tests, with or without rVV10, it missed over 50 measured formation enthalpies by 0.07 to 0.08 eV per atom and 147 volumes by 2.2% on average. Its competing phases and elements may have used any of our builds. Put on one zero, their energies agreed within 0.13 meV per atom in nine of ten, but about one magnetic run in fifty ended in another state."}, "notes": ["A learned potential took the relaxation's first steps, and DFT finished it. No distortion of lower symmetry was looked for, except any that an order of spins or orbitals brings, so the crystal may be unstable against one.", "The values with spin–orbit coupling rest on a further run, with no atom moved. All the others leave it out. With Pa to Cm we haven't tested the coupling's effect on the formation energy against measurement, and it can differ much between functionals and between programs.", "The hull is built from a list of measured and predicted phases of these elements, in the same method. Most of those were relaxed by a learned potential and then loosely by DFT, which in a few left the potential's cell as it was.", "In our tests the cohesive energies of Th to Cm missed by up to 1 eV per atom.", "A label such as K1 counts that element's sites, in the structure's order.", "Our list of phases has no other structure of this formula, so none was compared.", "Few compounds of Pa have been made, so a missing competing phase is likelier than usual.", "Protactinium has no stable isotope, so this crystal is radioactive.", "The gap in r²SCAN+rVV10 is typically 20 to 30% too narrow, by our tests.", "With spin–orbit coupling a gap in r²SCAN+rVV10 is usually too narrow, so it needn't be nearer the real one than the gap without."], "structure": {"cell": {"a": 6.908, "b": 13.687, "c": 7.725, "beta": 104.29}, "sites": [["K", "2a", 0, 0, 0], ["K", "4g", 0, 0.3147, 0], ["Hg", "4h", 0, 0.1528, 0.5], ["Pa", "2d", 0, 0.5, 0.5], ["Se", "4i", 0.3102, 0, 0.7592], ["Se", "8j", 0.2436, 0.1505, 0.3052]], "relaxed_in": "r²SCAN+rVV10", "before_relaxation": {"source": "a calculated one from the Alexandria database", "space_group": "C2/m", "cell": {"a": 7.055, "b": 14.093, "c": 7.797, "beta": 104.06}, "sites": [["K", "2a", 0, 0, 0], ["K", "4g", 0, 0.3153, 0], ["Hg", "4h", 0, 0.1513, 0.5], ["Pa", "2d", 0, 0.5, 0.5], ["Se", "4i", 0.3188, 0, 0.762], ["Se", "8j", 0.2447, 0.1472, 0.3079]]}}, "values": {"formation_energy_eV_per_atom": -1.123, "energy_above_hull_meV_per_atom": 36, "cohesive_energy_eV_per_atom": 3.4, "band_gap_eV": 1.72, "gap_is_direct": false, "least_direct_gap_eV": 1.74, "density_g_per_cm3": 5.74, "volume_Å3_per_atom": 29.49, "magnetic_order": "none", "formation_energy_with_spin_orbit_eV_per_atom": -1.13, "band_gap_with_spin_orbit_eV": 1.54, "least_direct_gap_with_spin_orbit_eV": 1.54, "dimensions_of_bonding": 3, "is_polar": false, "nearest_neighbours_Å": {"Hg–Se": 2.52, "Pa–Se": 2.65, "K–Se": 3.17}, "neighbours": {"K1": "6 Se (2 at 3.17 and 4 at 3.27 Å) [KSe₆ octahedron, angles 78 to 102°]", "K2": "6 Se (2 at 3.23, 2 at 3.31 and 2 at 3.39 Å) [KSe₆ octahedron, angles 72 to 109°]", "Hg": "6 Se (2 at 2.52, 2 at 3.29 and 2 at 3.37 Å, the nearest two 179° apart)", "Pa": "6 Se (2 at 2.65 and 4 at 2.89 Å) [PaSe₆ octahedron]", "Se1": "1 Pa at 2.65 Å, 3 K (1 at 3.17 and 2 at 3.23 Å) and 2 Hg at 3.29 Å", "Se2": "2 Hg at 2.52 and 3.37 Å, 1 Pa at 2.89 Å and 3 K (1 at 3.27, 1 at 3.31 and 1 at 3.39 Å)"}, "shortest_distances_of_other_pairs_Å": {"K–K": 3.88}, "lowest_mixture_of_other_formulas": [{"formula": "K3PaSe4", "space_group": "P2/c", "share_of_atoms": 0.667, "formation_energy_eV_per_atom": -1.612, "structure_is_by_analogy": true}, {"formula": "HgSe", "space_group": "P3_221", "share_of_atoms": 0.333, "formation_energy_eV_per_atom": -0.254, "structure_is_from": "the Materials Project"}], "energy_above_that_mixture_meV_per_atom": 36}, "notes_on_the_results": {"notes": ["Through its 6 Se, Hg shares edges with 3 Hg and 3 Pa. Through its 6 Se, Pa shares edges with 6 Hg. That count leaves out K.", "The formation energy is relative to bcc K, solid Hg, tetragonal Pa and trigonal Se.", "The HgSe in the mixture lies 24 meV per atom below its usual form, which is in space group F-43m (COD 9000047).", "No moments survive from a start with parallel spins.", "The band gap is indirect, from a point near k = (0, 0.38, 0.5) to the zone-boundary point k = (0.5, 0.5, −0.5). The least direct gap lies at a point near k = (0, 0.38, 0.5). Here k is in the reciprocal axes of the conventional cell."]}, "run_times": {"relaxation_and_ground_state": ["The learned potential PET-MAD, first guess at the structure, which DFT may not use (12 atoms): 11 s on 4 vCPUs (AMD EPYC).", "r²SCAN+rVV10 single point, 2 runs (12 atoms): 14 s (3×3×3 k-mesh) and 24 s (30 k-points, spin-polarised) on 4 vCPUs (Intel Xeon).", "r²SCAN+rVV10 single point (12 atoms, 108 k-points): 9 s on 16 vCPUs (Intel Xeon).", "r²SCAN+rVV10 relaxation (12 atoms, 30 k-points, 6 steps): 17 s on 16 vCPUs (Intel Xeon).", "r²SCAN+rVV10 single point with band energies, 2 runs (12 atoms, 30 k-points): 12 s (bands at 70 k-points) and 17 s (bands at 27 k-points) on 16 vCPUs (Intel Xeon).", "r²SCAN+rVV10+SOC single point with band energies, 2 runs (12 atoms, 3×3×3 k-mesh): 22 s (bands at 13 k-points) and 27 s (with a search for the band edges over many further k-points) on 16 vCPUs (Intel Xeon).", "Together these used 31 vCPU-minutes."]}}